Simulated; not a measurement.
{"formula": "Ba4ZnNb3O12", "space_group": "Im-3m", "property": "a calculation that gave no result", "of": {"calculation": "magnetocrystalline anisotropy", "settings": {"functional": "r2SCAN", "self-consistent": false}}, "method": {"name": "magnetocrystalline anisotropy, for the crystal as relaxed in r²SCAN", "program": "dft"}, "notes": ["The remaining notes are on the crystal's structure and ground state.", "Without a U, r²SCAN can turn an insulating oxide or halide with moments into a metal.", "r²SCAN can give a metal moments that are too large, or that the real one lacks, and can choose the wrong order."], "caution": "The crystal's structure or ground state is in some doubt; see the notes after the results.", "structure": {"cell": {"a": 8.199}, "sites": [["Ba", "8c", 0.25, 0.25, 0.25], ["Zn", "2a", 0, 0, 0], ["Nb", "6b", 0, 0.5, 0.5], ["O", "12d", 0.25, 0, 0.5], ["O", "12e", 0.2614, 0, 0]], "relaxed_in": "r²SCAN", "starting_structure": "a calculated one from the Alexandria database"}, "ground_state": {"method": "r²SCAN", "program": "dft", "energy_above_hull_meV_per_atom": 43, "magnetic_order": "ferromagnetic"}, "notes_on_the_results": {"notes": ["No orbital moments are given, since the spins' response to spin–orbit coupling could not be solved. By its cubic symmetry the crystal has no anisotropy of second order.", "The remaining notes are on the crystal's structure and ground state.", "The ground state's Fermi level lies about 0.4 eV above a gap of about 2.4 eV, with 1 electron between them for every 20 atoms. A functional without exact exchange, or a high symmetry, can spread out a carrier that the real crystal traps."]}, "run_times": {"this_calculation": ["r²SCAN single point with force-theorem magnetic anisotropy, stopped by an error (20 atoms, 6×6×6 k-mesh, spin-polarised): 35 s on 16 vCPUs (AMD EPYC)."]}}